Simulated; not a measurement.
{"formula": "ZnGaAlO4", "space_group": "Imma", "property": "point defect", "of": {"defect": "Si on Al's site"}, "method": {"name": "HSE06 supercell at one k-point, with the atoms held where r²SCAN left them after a search in PBEsol, and corrected for its size", "program": "VASP 6.6.1, with our DFT code for the band gap and the permittivities, and pydefect 0.10.1 for the correction"}, "notes": ["Charges from +1 to −1 were calculated, in a supercell of 84 atoms whose images lie 10.0 Å apart. There, at one mean-value k-point, away from Γ, VASP relaxed eleven defect structures with PBEsol, and then, with r²SCAN, the best at each charge that the defect held. A relaxation stops, often at its first step in the second functional, once it is predicted to gain under 4 meV more in the first or 8 meV in the second, and that gain is counted. One that runs out of steps may have up to 50 meV left. The size correction (after Kumagai and Oba) uses a static permittivity of 9.4 to 9.7 by axis.", "Only the nearest neighbours are listed, so longer bonds may be left out.", "The remaining notes are on the crystal's structure and ground state.", "The gap in r²SCAN is typically 20 to 30% too narrow, by our tests."], "caution": "Some of these results are doubtful; see the notes after them.", "structure": {"cell": {"a": 5.76, "b": 5.835, "c": 8.22}, "sites": [["Zn", "4e", 0, 0.25, 0.6266], ["Ga", "4a", 0, 0, 0], ["Al", "4c", 0.25, 0.25, 0.25], ["O", "8h", 0, 0.0309, 0.2414], ["O", "8i", 0.2298, 0.25, 0.0176]], "relaxed_in": "r²SCAN", "starting_structure": "a calculated one from the Alexandria database"}, "values": {"host_band_gap_eV": 5.1, "stable_charges": [1, 0], "transition_levels": [{"charges": "+1/0", "above_valence_band_eV": 5.05, "below_conduction_band_eV": 0.05, "kind": "shallow donor"}]}, "ground_state": {"method": "r²SCAN", "program": "our DFT code", "energy_above_hull_meV_per_atom": 8, "magnetic_order": "none"}, "notes_on_the_results": {"notes": ["VASP then ran HSE06 on two of the defect's structures and on the perfect cell, with the atoms held. Those are the states that were stable in r²SCAN or might become so, and the hybrid hasn't tested any other charge. The valence-band top is the perfect cell's highest level, moved by r²SCAN's step from its k-point to the true top, and the gap of 5.1 eV is HSE06's by our DFT code.", "As the Fermi level rises through the gap, the defect's charge goes from +1 to 0. (+1/0) is shallow: no deeper state of its electron was found, and a hydrogen-like model with a calculated band mass of 0.32 free-electron masses binds it by roughly 0.047 eV. No negative state was found to be stable in the gap.", "Counting from the valence-band top, the study from r²SCAN's energies, in the same gap, has (+1/0) shallow, about 0.047 eV from the conduction-band bottom by a hydrogen-like model.", "At a charge of +1, it has 6 O at 1.82 Å, where Al had 6 O at 1.92 Å.", "In HSE06 some of the charge is in a band at a charge of 0, so that state is left out.", "At a charge of −1 the extra electrons spread widely from each of the search's usual starting structures that settled in PBEsol, whose conduction band lies too low. So four distorted starting structures were relaxed again at a k-point where that band lies 0.92 eV higher. The lowest structure that kept those electrons localised was relaxed in r²SCAN at the usual k-point, and kept them there too.", "These further numbers aren't settled. A state at a charge of 0 isn't counted, since some of the charge is in a band. If it is counted, then by HSE06's own states, at +1 and 0, (+1/0) lies 0.54 eV inside the conduction band. The energy of so spread an electron depends on the cell. At its one k-point, the perfect crystal's lowest empty level lies 0.99 eV above the conduction-band bottom, and the electron gains up to 0.16 eV by exchange with itself.", "A shallow level's depth isn't the hybrid's own, since the model takes its mass and permittivity from the study in r²SCAN. HSE06 often makes so wide a gap too narrow, by a few tenths of an eV or, in the widest, by over 2 eV, so levels may lie further from one edge or both than is given, and one just inside the true gap may be missed."], "on_the_method": {"known_error": "Twenty donors' levels were 0.13 eV from measured ones on average, but the eight deeper than 0.1 eV were 0.3 off and the worst 1.2."}}, "run_times": {"this_property": ["Our DFT code, r²SCAN single point (14 atoms, 4×4×4 k-mesh): 5 s on 4 vCPUs (Intel Xeon 6975P-C).", "Our DFT code, HSE06 single point with band energies (14 atoms, 48 k-points, bands at 2 k-points): 25 s on 16 vCPUs (Intel Xeon).", "Our DFT code, r²SCAN single point with band energies (14 atoms, 5×5×5 k-mesh, bands at 4 k-points): 9 s on 4 vCPUs (Intel Xeon 6975P-C).", "Our DFT code, r²SCAN DFPT Γ-point phonons, permittivity and Born charges with their ground state (14 atoms, 4×4×4 k-mesh, further k-points of its own for the field's response): 63 s on 4 vCPUs (Intel Xeon 6975P-C).", "pydefect, finite-size charge corrections, 13 runs: 2 to 3 s each on 4 vCPUs (AMD EPYC), summing to 36 s.", "Its runs, timed or not, include those on the perfect crystal, and the semilocal search for the defect's structures."]}}